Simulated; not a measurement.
{"formula": "Ba3LaIr2O9", "space_group": "C2/c", "property": "magnetic moments under pressure", "method": {"name": "r²SCAN, from cells of slightly less and more volume with the shape and atoms relaxed, at 0 K", "program": "dft", "known_error": "In our tests of r²SCAN on three strongly magnetic metals, the net moment's fall with pressure was within 12% of the measured one in two of them, but three times too small in YFe₂, and in 29 crystals whose d ln m/d ln V was 1 or more, another meta-GGA found no magnetic order in half, and typically differed by a factor of two in the rest."}, "notes": ["The values leave out spin–orbit coupling.", "The remaining notes are on the crystal's structure and ground state.", "Without a U, r²SCAN can turn an insulating oxide or halide with moments into a metal.", "r²SCAN can give a metal moments that are too large, or that the real one lacks, and can choose the wrong order."], "caution": "Some of these results are doubtful; see the notes after them.", "structure": {"cell": {"a": 5.97, "b": 10.305, "c": 15.022, "beta": 91.07}, "sites": [["Ba", "4e", 0, 0.0017, 0.25], ["Ba", "8f", 0.0047, 0.3338, 0.6022], ["La", "4a", 0, 0, 0], ["Ir", "8f", 0.0103, 0.3336, 0.1678], ["O", "4e", 0, 0.4923, 0.25], ["O", "8f", 0.0207, 0.1779, 0.0951], ["O", "8f", 0.2083, 0.4082, 0.415], ["O", "8f", 0.2386, 0.2569, 0.2564], ["O", "8f", 0.252, 0.4093, 0.1]], "relaxed_in": "r²SCAN", "starting_structure": "a calculated one from the Materials Project"}, "values": {"log_moment_slope_with_log_volume": null, "hydrostatic_bulk_modulus_GPa": null}, "ground_state": {"method": "r²SCAN", "program": "dft", "energy_above_hull_meV_per_atom": 0, "magnetic_order": "ferromagnetic", "kind_of_order_is_decided_in_this_method": false}, "notes_on_the_results": {"notes": ["Under pressure the cell's shape doesn't follow smoothly, so the numbers that follow may be far off, and don't count as results. With 2% less and more volume (steps of 0.02 in ln V), and the shape and atoms relaxed, in the same magnetic order, the pressure changes by +2.48 and −2.24 GPa, which is a bulk modulus of 118 GPa. Each 1% of volume changes a by 0.12%, b by 0.44% and c by 0.43%, and the angles too. The integral of the spin density's size, which is 0.07 μB per atom, changes by +0.41% when squeezed and by +0.62% when stretched. Those make no single slope, as where the spin state changes. The squeezed side alone gives a d ln m/d ln V of −0.20 and the stretched side 0.31, and neither counts as a result.", "Its elastic constants didn't settle whether the structure is mechanically stable, and these results are for it with its symmetry kept.", "The remaining notes are on the crystal's structure and ground state.", "The magnetic order is undecided, since the lowest states are too close to rank with confidence."]}, "run_times": {"this_property": ["r²SCAN relaxation in a fixed cell, 9 runs (30 atoms, 243 k-points, spin-polarised): from 2.1 min (2 steps) to 10 min (6 steps) on 16 vCPUs, summing to 43 min."]}}